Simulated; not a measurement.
{"formula": "GdFeO3", "space_group": "Pnma", "property": "the elastic constants, and the bulk, shear and Young's moduli", "method": {"name": "small strains, starting from the crystal as relaxed in r²SCAN+D4", "program": "our DFT code", "run_in": "r²SCAN+D4", "as_run": ["Our DFT code strained the relaxed crystal, in r²SCAN+D4."], "in_general": "The cell is strained slightly along each independent direction, its atoms are relaxed, and the elastic constants are read from the stresses, in the ground state's own method and magnetic order. The moduli are Hill's means for a dense polycrystal at 0 K. They say how a perfect crystal gives at first, and nothing of when it yields or breaks. Our DFT code, VASP or ABINIT gives the forces and stresses, and our own scripts fit the constants to them. Outside our DFT code they also relax the atoms, and they correct VASP's stress for its cutoff."}, "notes": ["Our DFT code strained the relaxed crystal, in r²SCAN+D4."], "structure": {"cell": {"a": 5.605, "b": 7.64, "c": 5.321}, "sites": [["Gd", "4c", 0.065, 0.25, 0.4831], ["Fe", "4a", 0, 0, 0], ["O", "4c", 0.4668, 0.25, 0.6026], ["O", "8d", 0.1984, 0.5532, 0.6965]], "relaxed_in": "r²SCAN+D4", "starting_structure": "a measured one from the Crystallography Open Database"}, "values": {"bulk_modulus_in_GPa": 193, "shear_modulus_in_GPa": 86, "Young's_modulus_in_GPa": 224}, "notes_on_the_results": {"notes": ["Elastic constants in GPa (atoms relaxed under strains of about 1%, x along a and y in the plane of a and b): C₁₁ = 293, C₁₂ = 147, C₁₃ = 148, C₂₂ = 289, C₂₃ = 134, C₃₃ = 299, C₄₄ = 91.3, C₅₅ = 77.6, C₆₆ = 116.", "A polycrystal, by Hill's mean: bulk modulus 193 GPa, shear modulus 85.8 GPa, Young's modulus 224 GPa, Poisson's ratio 0.31.", "A scan of these strained cells with the program dftd4 found no sharp step in D4."]}, "run_times": {"this_calculation": ["Our DFT code, r²SCAN+D4 relaxation in a fixed cell for the elastic constants, 7 runs (20 atoms, 90 k-points, spin-polarised): from 85 s (4 steps) to 6.8 min (8 steps) on 16 vCPUs, summing to 28 min.", "dftd4, D4 dispersion coefficients under strain (20 atoms): 2 s on 4 vCPUs (AMD EPYC).", "Together these used 7.5 vCPU-hours."]}}